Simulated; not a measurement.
{"formula": "Na3B20", "space_group": "Cmmm", "property": "optical response and colour of a metal", "method": {"name": "r²SCAN", "program": "dft", "known_error": "In our tests on 21 metals, its reflectance near 633 nm missed the measured one by 4 percentage points in the median, but by 19 to 28 in copper, TiN and AuAl₂, and in an earlier test by 38 in VN."}, "notes": ["The spectrum is that of independent particles, without local fields or spin–orbit coupling. The free electrons' damping isn't calculated, but taken as 0.1 eV. The transitions between bands are smeared by 0.1 eV, and their lifetimes, which would smooth peaks and dips, are left out.", "A reflectance is a flat surface's at normal incidence, and the colour is that of its mirror reflection in daylight. They and ε are means over polarisations. The film is free-standing and has that mean ε, and the sunlight is AM1.5G. The sphere is far smaller than the wavelength, and a value for a range is a mean over photon energy. The dip is the lowest clear local minimum from 390 to 750 nm, and its place is only rough.", "The lowest plasmon is taken as the first energy at which ε₁ rises through zero with an ε₂ under 2, or under 5 if that zero is sharp. The strongest peak of energy loss can lie far higher."], "structure": {"cell": {"a": 5.677, "b": 18.62, "c": 4.128}, "sites": [["Na", "2a", 0, 0, 0], ["Na", "4i", 0, 0.3637, 0], ["B", "4j", 0, 0.2559, 0.5], ["B", "4l", 0, 0.5, 0.2011], ["B", "8n", 0, 0.1741, 0.208], ["B", "8q", 0.15, 0.1153, 0.5], ["B", "8q", 0.1557, 0.453, 0.5], ["B", "8q", 0.2289, 0.2024, 0.5]], "relaxed_in": "r²SCAN", "starting_structure": "a measured one from the Crystallography Open Database"}, "values": {"unscreened_plasma_energy_of_free_electrons_eV": 3.02, "least_unscreened_plasma_energy_over_polarisations_eV": 2.15, "polarisation_of_plasmon_and_onset": "along a", "lowest_plasmon_eV": 1.7, "interband_onset_eV": null, "width_of_clear_window_above_plasmon_eV": 1.51, "reflectance_percent": {"450 nm": 19, "550 nm": 14, "633 nm": 10, "650 nm": 9}, "permittivity_at_633_nm": {"ε1": 3.5, "ε2": 0.6}, "dip_in_reflectance": {"wavelength_nm": 680, "reflectance_percent": 8}, "interband_ε2": {"0.5 eV": 2.1, "0.75 eV": 9.5, "1 eV": 4.5, "1.25 eV": 1.7, "1.5 eV": 0.95, "2 eV": 0.46, "3 eV": 0.6, "5 eV": 9.0}, "colour_CIELAB": {"L*": 43, "a*": -3, "b*": -12, "C*": 12}, "sunlight_absorbed_by_an_opaque_piece_percent": 70, "daylight_through_a_10_nm_film_percent": 91, "width_of_hyperbolic_range_eV": 0.59, "absorption_of_a_small_sphere_in_water_um2_per_um3": {"400 to 700 nm": 2.0, "700 to 1350 nm": 17}, "mean_interband_ε2_from_800_to_2500_nm": 4.1}, "ground_state": {"method": "r²SCAN", "program": "dft", "energy_above_hull_meV_per_atom": 0, "magnetic_order": "none"}, "notes_on_the_results": {"notes": ["The free electrons' plasma energy is 3.02 eV (4.2 along a, 2.2 along b and 2.2 along c). The plasmon is given for light polarised along a, where the crystal conducts best. With the transitions between bands, the lowest plasmon lies at 1.70 eV, where that polarisation's ε₁ rises through zero and ε₂, with the free electrons' part, is 0.65. By axis, the lowest plasmons are: 1.70 eV along a, none under 8 eV (a zero at 0.50 eV is too damped) along b and 0.94 eV along c.", "Up to 8 eV, the mean ε₂ of the transitions between bands has local peaks of 11 at 0.8 eV and 9.0 at 5.1 eV. For light polarised along a, the ε₂ of the transitions between bands is already over 1 at 0.3 eV, the lowest energy that is looked at, so no onset is given. But it falls under 1 higher up. Counting only energies below 5 eV, it stays there longest from 0.52 eV, and that stretch ends at 3.20 eV. It stays under 1 from the plasmon up to 3.20 eV, which is a clear window of 1.51 eV.", "At 633 nm, by axis, ε is 2.0 + 0.47i along a, 3.6 + 1.1i along b and 5.0 + 0.18i along c. Depending on the polarisation, it reflects 4% along a, 11% along b and 15% along c, a contrast of 11 points.", "Between 0.5 and 5 eV, a small sphere of it in water absorbs with its most prominent peak at 1.37 eV, where its cross-section for each volume is 50 μm² per μm³ and ε is −3.4 + 1.3i for the polarisation that absorbs most. The sphere's plasmon needs ε₁ near −3.5 and a small ε₂.", "From 1.00 eV to 1.59 eV the crystal is hyperbolic: ε₁ is negative for one polarisation and positive for another, and in both larger in size than ε₂. The loss matters least at 1.15 eV, where ε is −7.5 + 1.7i along a, −5.7 + 6.9i along b and 2.0 + 0.47i along c. Its lower end is set by the positive ε₁, and just beyond it ε is 0.62 + 0.70i along c. Its upper end is set by the negative ε₁, and just beyond it ε is −0.88 + 0.89i along a."]}, "run_times": {"this_property": ["r²SCAN single point with independent-particle optics (23 atoms, 288 k-points, 75 empty bands): 4.3 min on 16 vCPUs (AMD EPYC)."]}}